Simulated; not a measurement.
{"formula": "Eu3ZnNb2O9", "space_group": "P-3m1", "property": "Bader charges", "method": {"name": "r²SCAN, with Bader's analysis of the density", "program": "our DFT code", "known_error": "In our tests on over 100 crystals, our DFT code's and VASP's mean charges of an element differed by 0.01 e in the median, and by about 0.3 e at most, in perchlorates, where our DFT code's match a calculation with all the electrons."}, "notes": ["Sites are numbered by element in the order of the structure's list, and are given only where an element's atoms differ by 0.05 e or more.", "A Bader charge is not an oxidation state: in a salt it's usually smaller, and in an alloy it also counts how the atoms share the space.", "Our own script averages the atoms' charges, and gives any maximum of the density on a bond between two like atoms of a non-metal or metalloid to those atoms.", "The remaining notes are on the crystal's structure and ground state.", "r²SCAN can make the volume of a compound of divalent Eu 5% too small.", "r²SCAN puts europium's filled 4f states too high, so the real gap may be much wider than r²SCAN's.", "r²SCAN can choose the wrong magnetic order, or give one to a crystal that really has none."], "structure": {"cell": {"a": 5.656, "c": 6.953}, "sites": [["Eu", "1a", 0, 0, 0], ["Eu", "2d", "1/3", "2/3", 0.3387], ["Zn", "1b", 0, 0, 0.5], ["Nb", "2d", "1/3", "2/3", 0.8223], ["O", "3e", 0.5, 0, 0], ["O", "6i", 0.1691, 0.8309, 0.6723]], "relaxed_in": "r²SCAN", "starting_structure": "a calculated one from the Open Quantum Materials Database"}, "values": {"mean_charges_e": {"Eu": 1.67, "Zn": 1.41, "Nb": 2.78, "O": -1.33}, "charges_of_unlike_sites_e": {"O1": -1.37, "O2": -1.31}, "mean_basin_volumes_Å3": {"Eu": 17.7, "Zn": 7.9, "Nb": 8.7, "O": 12.7}}, "ground_state": {"method": "r²SCAN", "program": "our DFT code", "energy_above_hull_meV_per_atom": 43, "magnetic_order": "ferromagnetic"}, "run_times": {"this_property": ["Our DFT code, r²SCAN single point with Bader charges (15 atoms, 288 k-points, spin-polarised): 25 s on 16 vCPUs (Intel Xeon)."]}}